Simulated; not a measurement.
{"formula": "Ca3Pt4Sn4", "space_group": "I-43m", "property": "relaxed structure and formation energy", "method": {"name": "r²SCAN", "program": "our DFT code", "known_error": "On alloys and other crystals with few anions or none in our tests, it missed measured formation enthalpies by 0.05 eV per atom and volumes by 1.5% on average. Its competing phases and elements may have used any of our builds. Put on one zero, their energies agreed within 0.13 meV per atom in nine of ten, but about one magnetic run in fifty ended in another state."}, "notes": ["The values with spin–orbit coupling rest on a further run, with no atom moved. All the others leave it out. In our tests on six compounds, our DFT code and VASP differed by 0.01 eV per atom on average in the coupling's effect on the formation energy.", "The hull is built from a list of measured and predicted phases of these elements, in the same method. Most of those were relaxed by a learned potential and then loosely by DFT, which in a few left the potential's cell as it was.", "In our tests the cohesive energies of 22 transition metals missed by 0.4 eV per atom on average, and a compound carries its elements' errors in proportion.", "The states at the Fermi level are averaged over about 0.1 eV.", "The formation energy is relative to fcc Ca, fcc Pt and grey Sn.", "Our list of phases has no other structure of this formula, so none was compared.", "r²SCAN puts grey tin, the reference for Sn, about 0.1 eV per atom too far below white tin, the metal (against the real difference in Mehl et al., arXiv:2010.07168). So a metal's formation energy can be about 0.1 eV too high for each Sn atom, as our fit to measured intermetallics also finds, with a wide scatter. That changes its energy above the hull only where elemental Sn is a competing phase."], "values": {"formation_energy_eV_per_atom": -0.736, "energy_above_hull_meV_per_atom": 193, "cohesive_energy_eV_per_atom": 4.56, "band_gap_eV": 0.0, "states_at_fermi_level_per_eV_per_atom": 0.49, "unenhanced_sommerfeld_coefficient_mJ_per_K2_per_mol_of_atoms": 1.15, "density_g_per_cm3": 8.45, "volume_Å3_per_atom": 24.56, "magnetic_order": "none", "formation_energy_with_spin_orbit_eV_per_atom": -0.713, "band_gap_with_spin_orbit_eV": 0.0, "states_at_fermi_level_with_spin_orbit_per_eV_per_atom": 0.48, "dimensions_of_bonding": 3, "is_polar": false, "nearest_neighbours_Å": {"Pt–Sn": 2.5, "Ca–Sn": 3.33}, "neighbours": {"Ca": "8 Sn (4 at 3.33 and 4 at 3.96 Å), 4 Pt at 3.34 Å and 4 Ca at 4.07 Å", "Pt": "4 Sn (1 at 2.50 and 3 at 2.67 Å), 3 Pt at 3.27 Å and 3 Ca at 3.34 Å", "Sn": "4 Pt (1 at 2.50 and 3 at 2.67 Å) and 6 Ca (3 at 3.33 and 3 at 3.96 Å)"}, "lowest_mixture_of_other_formulas": [{"formula": "CaPtSn", "space_group": "Pnma", "share_of_atoms": 0.818, "formation_energy_eV_per_atom": -1.0, "structure_is_from": "the Materials Project"}, {"formula": "PtSn", "space_group": "P6_3/mmc", "share_of_atoms": 0.182, "formation_energy_eV_per_atom": -0.607, "structure_is_from": "the Materials Project"}], "energy_above_that_mixture_meV_per_atom": 193}, "structure": {"cell": {"a": 8.145}, "sites": [["Ca", "6b", 0, 0.5, 0.5], ["Pt", "8c", 0.1418, 0.1418, 0.1418], ["Sn", "8c", 0.3191, 0.3191, 0.3191]], "relaxed_in": "r²SCAN", "before_relaxation": {"source": "a guess, made by putting other elements into a known structure and scaling its cell", "space_group": "I-43m", "cell": {"a": 8.16}, "sites": [["Ca", "6b", 0, 0.5, 0.5], ["Pt", "8c", 0.1204, 0.1204, 0.1204], ["Sn", "8c", 0.3032, 0.3032, 0.3032]]}}, "notes_on_the_results": {"notes": ["DFT reaches this structure both by itself and after a learned potential has taken the relaxation's first steps. No distortion of lower symmetry was looked for, except any that an order of spins or orbitals brings, so the crystal may be unstable against one.", "No lower state came from starting with parallel spins."]}, "run_times": {"relaxation_and_ground_state": ["The learned potential PET-MAD, first guess at the structure, which DFT may not use (11 atoms): 12 s on 4 vCPUs (AMD EPYC).", "Our DFT code, r²SCAN single point, 6 runs (11 atoms): from 9 s (5×5×5 k-mesh, light settings) to 18 s (7×7×7 k-mesh) on 4 vCPUs (Intel Xeon), summing to 86 s.", "Our DFT code, r²SCAN relaxation (11 atoms, 6×6×6 k-mesh, 6 steps): 12 s on 16 vCPUs (AMD EPYC).", "Our DFT code, r²SCAN relaxation (11 atoms, 4×4×4 k-mesh, 6 steps): 18 s on 4 vCPUs (Intel Xeon).", "Our DFT code, r²SCAN single point with band energies (11 atoms, 6×6×6 k-mesh, bands at 50 k-points): 45 s on 4 vCPUs (Intel Xeon).", "Our DFT code, r²SCAN single point with density of states (11 atoms, 4×4×4 k-mesh, 8×8×8 k-mesh for the density of states): 26 s on 4 vCPUs (Intel Xeon).", "Our DFT code, r²SCAN+SOC single point with density of states (11 atoms, 4×4×4 k-mesh, 8×8×8 k-mesh for the density of states): 20 s on 16 vCPUs (AMD EPYC).", "Together these used 21 vCPU-minutes."]}}